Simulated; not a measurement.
{"formula": "TlGaSe2", "space_group": "C2/c", "property": "relaxed structure and ground state", "method": {"name": "rev-vdW-DF2", "program": "VASP 6.6.1", "in_general": "The crystal is relaxed with density functional theory in VASP, a plane-wave PAW code, using rev-vdW-DF2, a nonlocal van der Waals functional, with spin. DFT starts from a learned potential's guess (PET-MAD or PET-OMat) where that lies near the starting structure, and from the starting structure too where the guess goes far. A few collinear magnetic orders are tried wherever a moment survives, and the relaxation keeps the starting symmetry unless such an order lowers it. All this is at 0 K, for perfectly ordered crystals, without zero-point energy, spin–orbit coupling or a Hubbard U. VASP gives the energies, forces and stresses, and our own optimiser moves the atoms and the cell, with the stress corrected for the finite cutoff.", "caveats": ["Spin–orbit coupling, which is left out, may narrow this gap. In our tests on 202 insulators with thallium, pooled over methods from PBE and r²SCAN to hybrids and G₀W₀, it took 0.15 eV off the gap in the median, and up to 1.0."]}, "structure": {"cell": {"a": 10.837, "b": 10.844, "c": 15.761, "beta": 102.01}, "sites": [["Tl", "8f", 0.0594, 0.2175, 0.3939], ["Tl", "8f", 0.2176, 0.4464, 0.1195], ["Ga", "8f", 0.0972, 0.1755, 0.6625], ["Ga", "8f", 0.1504, 0.423, 0.8411], ["Se", "4e", 0, 0.4413, 0.25], ["Se", "4e", 0, 0.9664, 0.25], ["Se", "8f", 0.0604, 0.2928, 0.9374], ["Se", "8f", 0.2012, 0.0583, 0.565], ["Se", "8f", 0.2369, 0.2015, 0.2466]], "relaxed_in": "rev-vdW-DF2", "starting_structure": "a measured one from the Crystallography Open Database", "before_relaxation": {"space_group": "C2/c", "cell": {"a": 10.779, "b": 10.776, "c": 15.663, "beta": 99.99}, "sites": [["Tl", "8f", 0.0353, 0.1891, 0.386], ["Tl", "8f", 0.2156, 0.4377, 0.1136], ["Ga", "8f", 0.1, 0.191, 0.662], ["Ga", "8f", 0.145, 0.438, 0.839], ["Se", "4e", 0, 0.426, 0.25], ["Se", "4e", 0, 0.946, 0.25], ["Se", "8f", 0.048, 0.312, 0.938], ["Se", "8f", 0.207, 0.062, 0.571], ["Se", "8f", 0.238, 0.19, 0.248]]}}, "values": {"volume_Å3_per_atom": 28.31, "density_g_per_cm3": 6.34, "formation_energy_eV_per_atom": -0.552, "band_gap_eV": 1.19, "least_direct_gap_eV": 1.19, "magnetic_order": "none"}, "measured": ["Measured at an unlisted temperature: a = 10.779 Å, b = 10.776 Å, c = 15.663 Å and β = 99.99° (Johnsen et al., Chemistry of Materials, 2011; COD 4000782). The relaxed volume is 1.1% larger. In the measured cell, the relaxed fractional coordinates put the farthest atom 0.41 Å from its measured place."], "notes_on_the_results": {"notes": ["Relaxed TlGaSe₂: space group C2/c, 32 atoms in the primitive cell, 28.31 Å³ per atom, 6.34 g/cm³", "Neighbours: Tl1 has 7 Se at 3.29 to 3.52 Å. Tl2 has 7 Se at 3.31 to 3.77 Å [1 more Se at 4.09 Å]. Ga1 and Ga2 have 4 Se at 2.42 to 2.45 Å [GaSe₄ tetrahedron, angles 103 to 115°]. Se1, Se2 and Se5 have 2 Ga at 2.43 to 2.45 Å (102 to 105° apart) and 4 Tl at 3.29 to 3.52 Å. Se3 and Se4 have 2 Ga at 2.42 to 2.44 Å (103 to 105° apart) and 3 Tl at 3.30 to 3.77 Å. The shortest Ga–Ga distance is 3.79 Å, Tl–Ga 3.84 Å and Tl–Tl 3.84 Å.", "DFT ends in this structure both from the starting structure and from a learned potential's guess.", "Formation energy: −0.552 eV per atom, from hcp Tl (space group P6_3/mmc), α-Ga (space group Cmce) and trigonal Se (space group P3_121).", "Magnetism: no moments survive from a start with parallel spins.", "Band gap (rev-vdW-DF2): 1.19 eV, direct, at Γ. Spin–orbit coupling, which is left out, may narrow this gap. In our tests on 202 insulators with thallium, pooled over methods from PBE and r²SCAN to hybrids and G₀W₀, it took 0.15 eV off the gap in the median, and up to 1.0."]}, "run_times": {"this_calculation": ["The learned potential PET-MAD, first guess at the structure, which DFT may not use (32 atoms): 17 s on 4 vCPUs (Intel Xeon).", "VASP, rev-vdW-DF2 single point, 2 runs (32 atoms, 9 k-points, spin-polarised, light settings): 2.4 to 2.6 min each on 32 vCPUs.", "The learned potential PET-OMat, finite-difference Hessian to precondition DFT's relaxation, 4 runs (32 atoms): 10 to 13 s each on 4 vCPUs, summing to 44 s.", "VASP, rev-vdW-DF2 relaxation, 4 runs (32 atoms): from 15 min (24 k-points, 3 steps) to 32 min (9 k-points, 12 steps) on 32 vCPUs, summing to 83 min.", "VASP, rev-vdW-DF2 single point with band energies (32 atoms, 16 k-points, bands at 56 k-points): 15 min on 32 vCPUs (AMD EPYC).", "Together these used 55 vCPU-hours."]}}